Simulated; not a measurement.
{"film": "amorphous In–Ga oxide (In:Ga = 1:1)", "defect": "an oxygen vacancy", "method": "Plane-wave PAW DFT in VASP 6.6.1, with the potentials In_d, Ga_d_GW, Zn, O and H, at 450 eV, in a periodic amorphous cell of about 72 metal atoms, made self-consistent at the one k-point (¼, ¼, ¼). Each run begins with a rough one in PBEsol, which in a charged cell gives a BRMIX warning, as it starts from neutral atoms. Every run is a single point at a structure that r²SCAN relaxed in our DFT code, in a cell that a learned potential had quenched. A defect's structure is a minimum from a search about one site. It needn't be the lowest there, nor its charge the stable one. The cell has one defect for about 100 O, and a uniform background cancels any charge. Its O are matched to the perfect film's by the least movement, which also names any vacant site, and a distance from the defect is from the nearest of that site and its H. r²SCAN and LAK are meta-GGAs, and HSE06 is a screened hybrid. A quadrupole coupling, as NMR sees it, is C_Q = eQV_zz/h, where V_zz is the largest principal value in size of the electric field gradient at the nucleus, with the atoms at rest and no spin. η is that tensor's asymmetry, from 0 to 1, and near 1 the sign of C_Q means little. Q is 2.85783 for ²H, −25.58 for ¹⁷O, 772 for ¹¹⁵In, 107 for ⁷¹Ga and 122 for ⁶⁷Zn, in mb (Pyykkö, Mol. Phys. 116, 1328, 2018), the last good to 8%. The cores are frozen, so their polarisation is left out. The atoms described are any H, any hydroxyl's O, the nearest metal to any H on metal and, where electrons are trapped, the nearby metal or pair of metals whose spheres gain most s electrons in r²SCAN. Beside an H, those must also match the metals that hold the electrons in our DFT code. If that leaves no O or no metal, the most changed one is added, which is that within 4 Å whose 1s level the defect moves most, up or down. In, Ga and Zn count as bonded to O within 2.65, 2.35 and 2.5 Å, and to H within 2.45, 2.2 and 2.25, and H to O within 1.3.", "film's_making": "The film is modelled by 8 cubic, periodic and stoichiometric cells of 180 atoms, with no surface and no hydrogen of their own. A learned potential cooled each from a melt, at 10 K/ps from 1,900 to 700 K, at no pressure. r²SCAN relaxed the cells to zero pressure, though a cube keeps a shear stress of about 1 GPa, and aged them: it put a vacancy (neutral, and +2) or a proton at each O, or a hydride beside each metal atom, relaxed, undid that and relaxed again, and kept any form that was over 0.04 eV lower with no O–O or metal–metal bond. A wider search can still find lower ones. A sputtered or ALD film isn't made so, and its structure may differ.", "known_errors": "Against PySCF's r²SCAN with all electrons in 11 small molecules, the gradients at In, Ga and Zn were on average 10 to 12% too small with the usual potentials, and 2 to 4% with semicore ones, which free the next s and p shells. With either they were about 4% too small at O, and 3% too large at H. In four cells of amorphous InGaZnO₄, semicore potentials raised In's by 10%, Ga's by 9% and Zn's by 4%. No value here is corrected for that. In five defects' cells with the usual potentials, a cutoff of 600 eV or four k-points moved an element's in r²SCAN by under 1% on average. No larger cell was tried, and no second code has repeated a film.", "lab_check": "Against seven measured couplings of Zn, Ga and O in crystalline oxides and hydroxides, r²SCAN's median miss was 20%, which misses our bar of 15%, LAK's 20% and HSE06's 18%. r²SCAN's were 20 to 26% too small at three Ga, 43% at the one Zn, and up to 17% too large at three O. With semicore potentials, which we tried afterwards, its median miss was 18%. We found none at In or H, or in a film.", "series": "Quadrupole couplings: oxygen vacancies in amorphous In–Ga oxide (In:Ga = 1:1)", "cell": {"name": "cell 4, site 91", "atoms_with_no_defect": "In36 Ga36 O108", "side_Å": 13.31, "film's_density_g/cm³": 6.02}, "charge": "+2", "metals_about_the_vacant_site_in_the_perfect_film": "In2Ga", "atoms_within_4_Å_of_the_defect_or_described_below,_by_their_numbers_in_this_cell,_xyz_in_Å": "the vacant site: 0.00 0.00 0.00; O 128: -1.82 -1.25 -0.96; Ga 60: 1.58 -1.62 -1.09; In 17: -1.23 -1.99 0.94; O 157: 0.94 -2.35 0.45; O 164: 0.72 -0.70 -2.41; In 12: -0.66 2.46 -0.70; Ga 52: -1.09 -0.44 -2.44; O 122: 2.21 -0.23 1.75; O 153: -0.54 -1.18 2.71; O 110: 2.94 -0.31 -0.87; O 169: -1.25 1.46 -2.47; O 118: -2.82 1.36 -0.17; O 88: 1.35 2.50 -1.50; O 135: -0.27 3.02 1.24; In 4: 0.91 0.34 3.29; Ga 38: 2.32 -2.05 1.71; Ga 58: 3.42 0.70 0.75; In 26: 2.30 1.05 -2.72; O 165: -3.16 -1.23 1.63; In 21: -3.81 -0.61 -0.36", "nuclei": [{"nucleus": "¹⁷O of atom 157", "is": "the most changed O within 4 Å", "neighbours_(and_how_many_O_each_metal_has)": "Ga at 1.82 Å (4 O), Ga at 1.90 Å (4 O), In at 2.25 Å (5 O), In at 2.56 Å (7 O)", "from_the_defect_Å": 2.57, "in_the_perfect_film": "Ga at 1.86 Å (5 O), Ga at 1.86 Å (4 O), In at 2.26 Å (6 O), In at 2.53 Å (7 O)", "moved_from_there_Å": 0.15, "in_the_perfect_film_in_r²SCAN": {"C_Q_MHz": 3.99, "η": 0.42}, "C_Q_MHz": {"r²SCAN": 4.76, "LAK": 4.5, "HSE06": 4.9}, "η": {"r²SCAN": 0.35, "LAK": 0.36, "HSE06": 0.35}}, {"nucleus": "¹¹⁵In of atom 12", "is": "the most changed metal within 4 Å", "neighbours": "O at 2.07, 2.12, 2.16, 2.22, 2.42 and 2.48 Å; nearest metal Ga at 3.01 Å", "from_the_defect_Å": 2.65, "in_the_perfect_film": "O at 2.10, 2.11, 2.19, 2.21, 2.26 and 2.40 Å; nearest metal Ga at 3.08 Å", "moved_from_there_Å": 0.54, "in_the_perfect_film_in_r²SCAN": {"C_Q_MHz": 161, "η": 0.69}, "C_Q_MHz": {"r²SCAN": 329, "LAK": 325, "HSE06": 347}, "η": {"r²SCAN": 0.64, "LAK": 0.65, "HSE06": 0.63}}], "other_atoms_within_4_Å": {"columns": "the atom (and its neighbours), its distance from the defect in Å, C_Q in MHz in the perfect film in r²SCAN, the same here in r²SCAN, LAK and HSE06, and η here in r²SCAN", "rows": ["O 128 (In2Ga, was In3Ga) 2.41 3.66 5.17 4.75 5.44 0.74", "Ga 60 (4 O, was 5 O) 2.51 -12.9 16.5 16.4 17.0 0.80", "In 17 (5 O, was 6 O) 2.52 56 234 231 249 0.86", "O 164 (In2Ga2, was InGa2) 2.61 3.93 -2.58 -2.35 -2.75 0.96", "Ga 52 (4 O) 2.71 -11.4 14.1 14.2 14.7 0.99", "O 122 (InGa2) 2.82 6.33 5.91 5.51 6.11 0.62", "O 153 (In3, was In3Ga) 3.00 -2.46 -3.02 -2.73 -3.22 0.62", "O 110 (In2Ga2) 3.08 2.08 2.85 2.75 2.93 0.98", "O 169 (InGa2, was InGa3) 3.13 -3.20 3.70 3.52 3.83 0.36", "O 118 (In2Ga2) 3.13 -2.09 -2.04 -1.95 -2.09 0.48", "O 88 (In2Ga) 3.21 6.15 6.03 5.71 6.25 0.47", "O 135 (In4) 3.28 -1.41 -2.71 -2.45 -2.90 0.79", "In 4 (5 O) 3.43 237 205 201 214 0.19", "Ga 38 (4 O) 3.54 14.6 20.4 20.4 21.1 0.34", "Ga 58 (4 O) 3.57 21.1 26.8 26.9 28.0 0.34", "In 26 (6 O, was 5 O) 3.72 261 -217 -215 -231 0.82", "O 165 (In4) 3.76 4.45 2.77 2.58 2.92 0.86", "In 21 (6 O) 3.87 -166 94 93 99 0.55"]}, "run_times": ["r²SCAN ground state, with core levels and field gradients, in VASP, 2 runs (179 to 180 atoms): 653 to 800 s each on 16 vCPUs (AMD EPYC).", "LAK ground state, with core levels and field gradients, in VASP (179 atoms): 839 s on 16 vCPUs (Intel Xeon).", "HSE06 ground state, with core levels and field gradients, in VASP (179 atoms): 3,526 s on 16 vCPUs (AMD EPYC)."]}